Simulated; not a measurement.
{"material": "amorphous SiO₂/largely crystalline HfO₂ with an oxide layer of 75% Ce and 25% Al", "family": "dipole layers between amorphous silica and largely crystalline hafnia", "design": {"dopant": "Al", "codopant": "Ce", "share": 75}, "added_cations_1e14_per_cm2": {"Al": 1.81, "Ce": 5.44}, "method": "Learned potentials made this structure. NEP89 quenched the two films, and PET-MAD relaxed them, and then, with every mass set to 25 u, melted the middle of the stack at 5000 K, held it at 3200 K for 4.5 ps, cooled it to 1400 K in 9 ps and then to 100 K, and relaxed it. r²SCAN at 500 eV (PAW, Γ point, dipole correction) then relaxed it for up to 12 steps, towards 0.12 eV/Å. Atoms tagged 0 stayed where the potentials put them, and those tagged 2 moved as one body. The undoped stacks' and crystalline oxides' values were calculated beforehand in the DFT code, with the same PAW files. A threshold shift is the vacuum step of a blank, which is the same stack with a layer of HfO₂, less this stack's.", "check_against_measurements": "This method missed its check: for six elements, differences between mean shifts were 0.32 V off, where 0.25 was allowed and predicting no change gives 0.44. That supports a large change's direction, and not its size. The other quantities are unchecked. Measured with Al alone, in other stacks: +40 mV for each 10¹⁴/cm² (Suarez-Segovia et al., IEEE Electron Device Letters), and +0.12 V for 0.56 nm of its oxide (Zheng et al., IEEE Transactions on Electron Devices, 2022). No measured shift was compared for Ce.", "limits": "There is no silicon channel, gate metal or fixed charge, and the layer was put at the interface by hand. The potentials have no explicit long-range electrostatics. PET-MAD's energies favour large dipoles more than r²SCAN's do, so it probably exaggerates differences between layers. The slab's free faces can set its gap. The melt's height is fixed by an assumed volume for each oxide, which the added thickness mostly repeats.", "note": "This is one small glass. Its step scatters from glass to glass by 0.6 to 1.2 V, depending on the layer, so only the mean of many is a prediction. A state's shares are as the DFT code divides it among the atoms, and another division would give other shares.", "zero_of_the_shifts": "The blank only adds HfO₂ to HfO₂, which should shift nothing, yet its vacuum step lies 0.26 ± 0.05 V from that of the stack with no layer, for an unknown cause. So the zero of these shifts is unsure by about that much, and those from the blank were mostly more negative than the measured ones.", "threshold_shift_of_all_cells_V": {"mean": -0.369, "standard_error": 0.062, "cells": 121, "mean_from_the_stack_with_no_layer": -0.102}, "r2SCAN": {"vacuum_step_hafnia_less_silica_eV": -1.03, "slab_gap_eV": 1.583, "highest_filled_state_shares": {"O": 0.94, "Si": 0.0, "Hf": 0.04, "Ce": 0.02, "Al": 0.0}, "lowest_empty_state_shares": {"O": 0.03, "Si": 0.0, "Hf": 0.0, "Ce": 0.97, "Al": 0.0}, "threshold_shift_V": -0.65, "largest_force_left_eV_per_angstrom": 0.472, "dopants": {"Al": {"effective_coordination_number": 4.4, "oxygen_bond_angstrom": 1.796, "share_of_its_oxygens_on_Si": 0.44, "share_of_its_oxygens_on_Hf": 0.33}, "Ce": {"effective_coordination_number": 4.49, "oxygen_bond_angstrom": 2.2, "share_of_its_oxygens_on_Si": 0.36, "share_of_its_oxygens_on_Hf": 0.61}}, "Si_O_Si_bridges": 39, "oxygens_on_one_Si": 18, "O_O_bonds": 0}, "structure_from_the_learned_potentials": {"cell_angstrom": [10.5, 10.5, 30.0], "elements": "O O Si O O Si O Si Si O O O Si O O O O O O O O O O Si O O O O O Si Si O Si Si O O O O Si O O O O Si Si O Si Si Si O O Si Si O Si O O O Si O O O Si O Si O O Si O O O Si O O Hf O O O Hf O Hf O O O O O O Hf O O Hf O O O O O Hf O Hf O Hf O Hf O Hf Hf O Hf Hf Hf O Hf O O Hf O O Hf O Hf O Hf O O O O O O O O Hf Hf O Hf O O O O Hf O Hf O O O Ce Ce Al O O O O Ce Ce O Ce O O Al O O O O Ce O O O O", "tags": "10111001000001111011110001100110010111100010001010000010110100100001101012122121121112211211112112221122221222212121212211221221111211122221121211111111111111111111111", "positions_angstrom": [[7.969, 9.643, 11.443], [4.267, 9.809, 9.013], [4.035, 0.43, 12.056], [7.137, 0.46, 13.724], [8.87, 3.98, 11.186], [1.011, 0.326, 6.966], [6.202, 9.382, 7.093], [7.829, 1.478, 14.806], [4.406, 6.244, 7.435], [1.91, 1.123, 5.864], [3.037, 5.492, 7.825], [6.726, 3.792, 5.405], [10.164, 8.204, 6.853], [0.918, 6.326, 10.43], [1.511, 0.402, 16.86], [5.509, 10.343, 11.645], [0.734, 6.086, 16.422], [7.624, 4.59, 7.823], [2.061, 8.877, 10.313], [7.353, 5.378, 13.009], [3.245, 9.727, 12.831], [3.106, 0.746, 10.707], [8.337, 10.475, 8.083], [10.288, 6.881, 9.395], [7.386, 8.302, 9.132], [1.956, 4.029, 9.603], [9.16, 7.315, 10.562], [5.408, 3.419, 7.687], [9.9, 5.67, 8.389], [6.987, 0.296, 12.123], [6.435, 6.691, 12.946], [10.489, 1.35, 7.671], [3.357, 1.663, 6.391], [1.723, 4.926, 10.921], [8.288, 2.269, 6.752], [0.849, 4.265, 12.075], [3.017, 5.642, 11.652], [5.591, 0.241, 16.704], [7.752, 8.232, 10.684], [9.252, 4.658, 5.901], [2.946, 2.609, 7.672], [0.332, 9.541, 6.24], [7.029, 7.751, 14.014], [2.288, 4.052, 8.001], [7.985, 3.82, 6.433], [8.599, 2.178, 9.387], [7.844, 2.92, 10.6], [4.647, 9.438, 7.472], [2.778, 10.112, 9.569], [0.233, 6.815, 6.218], [1.908, 10.267, 8.19], [6.268, 4.406, 8.676], [8.918, 1.454, 7.99], [4.84, 5.424, 6.069], [4.792, 9.358, 16.967], [10.433, 8.205, 8.467], [3.402, 9.213, 16.124], [6.511, 3.745, 10.099], [7.622, 9.087, 7.747], [6.663, 7.335, 11.452], [4.16, 0.255, 6.619], [5.475, 5.844, 8.643], [1.878, 9.343, 16.673], [4.175, 7.852, 7.225], [10.364, 5.351, 6.856], [8.543, 8.26, 6.694], [1.026, 4.237, 6.999], [3.468, 5.577, 13.266], [4.891, 6.341, 13.24], [4.233, 2.712, 5.475], [7.35, 1.756, 11.564], [5.255, 3.833, 6.09], [2.869, 4.136, 20.897], [6.758, 0.656, 24.535], [6.79, 2.331, 20.414], [6.761, 4.156, 24.544], [1.506, 0.654, 24.535], [9.444, 2.042, 18.259], [2.802, 9.397, 24.166], [10.226, 5.374, 14.28], [9.644, 5.855, 20.343], [9.528, 2.404, 22.776], [5.239, 0.889, 20.93], [8.957, 2.403, 14.111], [5.575, 3.958, 20.927], [9.199, 7.656, 24.587], [6.806, 5.903, 22.583], [5.385, 2.284, 17.102], [0.938, 6.152, 19.297], [6.802, 9.406, 22.578], [2.545, 6.034, 20.474], [0.278, 0.572, 21.004], [6.834, 9.503, 19.485], [5.413, 7.704, 21.005], [6.807, 2.412, 22.581], [8.017, 7.115, 20.559], [2.026, 2.187, 17.377], [1.554, 5.9, 22.583], [2.804, 2.4, 24.169], [6.758, 7.657, 24.536], [8.248, 9.101, 20.742], [8.52, 0.497, 15.908], [8.054, 9.403, 24.161], [4.274, 9.399, 22.776], [0.14, 0.654, 23.061], [8.055, 2.402, 24.165], [8.198, 3.821, 19.967], [8.055, 5.903, 24.168], [2.803, 5.898, 24.17], [0.14, 7.653, 23.062], [3.948, 7.65, 24.593], [4.528, 9.426, 20.343], [3.952, 4.148, 24.595], [9.629, 9.381, 19.291], [5.389, 7.65, 23.065], [1.48, 8.721, 18.186], [4.277, 5.9, 22.782], [9.977, 2.281, 20.155], [1.506, 7.65, 24.538], [0.143, 4.153, 23.066], [10.499, 4.136, 20.99], [1.233, 9.372, 20.272], [9.199, 0.65, 24.586], [9.526, 9.404, 22.77], [4.16, 5.984, 19.316], [3.947, 0.645, 24.588], [1.557, 2.41, 22.582], [0.757, 3.278, 16.409], [3.664, 2.38, 15.992], [0.177, 7.602, 13.209], [7.372, 7.385, 15.916], [5.394, 4.152, 23.069], [3.353, 4.15, 13.91], [3.168, 2.266, 20.478], [1.429, 2.329, 19.341], [4.279, 2.403, 22.782], [1.553, 9.401, 22.579], [9.202, 4.151, 24.589], [5.388, 0.65, 23.063], [9.066, 5.906, 18.43], [0.003, 7.285, 17.649], [1.51, 4.153, 24.543], [1.813, 1.809, 14.024], [9.527, 5.903, 22.779], [8.202, 0.055, 17.9], [0.428, 3.213, 14.29], [3.439, 2.434, 14.224], [5.756, 8.07, 16.764], [3.879, 2.337, 18.59], [6.775, 1.733, 18.499], [8.304, 1.015, 20.62], [9.365, 5.617, 12.396], [1.948, 8.207, 12.309], [7.776, 5.505, 16.058], [6.078, 5.84, 19.896], [2.816, 8.088, 20.628], [8.851, 8.257, 16.852], [0.82, 6.813, 14.817], [2.811, 0.172, 20.427], [4.349, 1.678, 12.99], [6.18, 4.152, 17.873], [0.927, 8.461, 15.71], [8.226, 3.986, 17.415], [2.441, 6.605, 14.008], [0.016, 7.73, 21.028], [6.848, 2.49, 15.67], [4.257, 9.354, 18.475]]}, "structure_after_r2SCAN": {"cell_angstrom": [10.5, 10.5, 30.0], "elements": "O O Si O O Si O Si Si O O O Si O O O O O O O O O O Si O O O O O Si Si O Si Si O O O O Si O O O O Si Si O Si Si Si O O Si Si O Si O O O Si O O O Si O Si O O Si O O O Si O O Hf O O O Hf O Hf O O O O O O Hf O O Hf O O O O O Hf O Hf O Hf O Hf O Hf Hf O Hf Hf Hf O Hf O O Hf O O Hf O Hf O Hf O O O O O O O O Hf Hf O Hf O O O O Hf O Hf O O O Ce Ce Al O O O O Ce Ce O Ce O O Al O O O O Ce O O O O", "tags": "10111001000001111011110001100110010111100010001010000010110100100001101012122121121112211211112112221122221222212121212211221221111211122221121211111111111111111111111", "positions_angstrom": [[7.986, 9.604, 11.362], [4.267, 9.809, 9.013], [3.988, 0.306, 12.123], [7.341, 0.187, 13.666], [8.911, 3.859, 11.206], [1.011, 0.326, 6.966], [6.202, 9.382, 7.093], [7.982, 0.744, 15.034], [4.406, 6.244, 7.435], [1.91, 1.123, 5.864], [3.037, 5.492, 7.825], [6.726, 3.792, 5.405], [10.164, 8.204, 6.853], [0.955, 6.308, 10.393], [1.976, -0.461, 17.021], [5.498, 10.296, 11.716], [0.982, 5.331, 16.107], [7.624, 4.59, 7.823], [2.143, 8.759, 10.271], [7.121, 5.011, 12.703], [3.209, 9.543, 12.816], [3.088, 0.663, 10.763], [8.337, 10.475, 8.083], [10.288, 6.881, 9.395], [7.386, 8.302, 9.132], [1.901, 3.999, 9.61], [9.156, 7.261, 10.555], [5.408, 3.419, 7.687], [9.9, 5.67, 8.389], [7.013, 0.213, 12.098], [6.422, 6.45, 12.85], [10.489, 1.35, 7.671], [3.357, 1.663, 6.391], [1.666, 4.868, 10.962], [8.288, 2.269, 6.752], [0.743, 4.415, 12.196], [3.064, 5.385, 11.665], [5.415, -0.704, 16.697], [7.751, 8.176, 10.669], [9.252, 4.658, 5.901], [2.946, 2.609, 7.672], [0.332, 9.541, 6.24], [7.365, 7.161, 13.946], [2.288, 4.052, 8.001], [7.985, 3.82, 6.433], [8.599, 2.178, 9.387], [7.825, 2.868, 10.614], [4.647, 9.438, 7.472], [2.773, 10.069, 9.576], [0.233, 6.815, 6.218], [1.908, 10.267, 8.19], [6.268, 4.406, 8.676], [8.918, 1.454, 7.99], [4.84, 5.424, 6.069], [5.003, 8.249, 16.9], [10.433, 8.205, 8.467], [3.542, 8.027, 16.186], [6.517, 3.71, 10.085], [7.622, 9.087, 7.747], [6.681, 7.274, 11.447], [4.16, 0.255, 6.619], [5.475, 5.844, 8.643], [2.1, 8.451, 16.784], [4.175, 7.852, 7.225], [10.364, 5.351, 6.856], [8.543, 8.26, 6.694], [1.026, 4.237, 6.999], [3.546, 5.4, 13.287], [4.842, 6.392, 13.182], [4.233, 2.712, 5.475], [7.329, 1.702, 11.587], [5.255, 3.833, 6.09], [3.14, 2.965, 21.029], [7.02, -0.587, 24.596], [6.986, 1.066, 20.448], [7.023, 2.912, 24.605], [1.768, -0.589, 24.596], [9.694, 0.671, 18.343], [3.064, 8.153, 24.227], [9.661, 5.598, 14.455], [9.943, 4.65, 20.368], [9.79, 1.161, 22.836], [5.502, -0.374, 20.985], [9.178, 1.832, 14.887], [5.837, 2.701, 21.003], [9.461, 6.413, 24.648], [7.068, 4.659, 22.644], [5.438, 1.22, 17.228], [1.248, 4.976, 19.249], [7.065, 8.163, 22.638], [2.771, 4.852, 20.541], [0.522, -0.64, 21.066], [7.118, 8.283, 19.489], [5.69, 6.508, 21.052], [7.069, 1.169, 22.642], [8.299, 5.855, 20.608], [2.166, 1.383, 17.524], [1.816, 4.657, 22.644], [3.067, 1.157, 24.23], [7.02, 6.414, 24.597], [8.439, 7.846, 20.802], [8.468, -0.506, 15.935], [8.316, 8.159, 24.222], [4.536, 8.155, 22.836], [0.402, -0.589, 23.122], [8.317, 1.159, 24.226], [8.475, 2.522, 19.979], [8.317, 4.66, 24.229], [3.065, 4.655, 24.231], [0.402, 6.41, 23.123], [4.21, 6.407, 24.654], [4.752, 8.198, 20.335], [4.215, 2.905, 24.656], [9.87, 8.102, 19.4], [5.651, 6.407, 23.126], [1.684, 7.675, 18.217], [4.539, 4.657, 22.843], [10.161, 1.059, 20.244], [1.768, 6.407, 24.599], [0.405, 2.91, 23.126], [10.743, 2.935, 21.051], [1.47, 8.175, 20.348], [9.461, -0.593, 24.647], [9.788, 8.161, 22.83], [4.376, 4.779, 19.399], [4.209, -0.598, 24.649], [1.819, 1.167, 22.643], [0.704, 2.594, 16.914], [3.756, 1.894, 16.161], [0.261, 7.453, 13.098], [7.803, 6.29, 15.735], [5.656, 2.909, 23.13], [3.768, 4.049, 14.053], [3.304, 1.093, 20.611], [1.604, 1.22, 19.474], [4.541, 1.16, 22.842], [1.815, 8.158, 22.64], [9.464, 2.908, 24.65], [5.65, -0.593, 23.124], [9.414, 4.705, 18.437], [0.265, 6.149, 17.701], [1.772, 2.91, 24.604], [1.741, 2.12, 14.305], [9.789, 4.66, 22.84], [8.46, -1.136, 17.958], [0.307, 3.306, 14.936], [3.482, 2.363, 14.435], [6.174, 7.214, 16.475], [3.997, 1.291, 18.718], [6.945, 0.548, 18.504], [8.514, -0.235, 20.678], [9.223, 5.547, 12.364], [2.046, 7.929, 12.209], [7.922, 4.403, 16.216], [6.299, 4.605, 19.998], [3.081, 6.891, 20.66], [9.109, 7.099, 16.949], [0.744, 6.575, 14.707], [3.057, -1.045, 20.399], [4.205, 1.491, 13.151], [6.388, 3.046, 18.157], [0.946, 7.943, 15.792], [8.388, 2.787, 17.529], [2.37, 6.303, 13.948], [0.359, 6.428, 21.084], [6.894, 1.62, 15.88], [4.656, 8.018, 18.452]]}, "run_times": ["melt and quench of 2 cells with the learned potential PET-MAD, 64 runs (167 atoms): 2,063 to 5,557 s each on 4 vCPUs (AMD EPYC, Intel Xeon).", "r²SCAN relaxation, 128 runs (167 atoms): 404 to 10,695 s each on 16 vCPUs (AMD EPYC, Intel Xeon).", "HSE06 single point, 3 runs (167 atoms): 471 to 1,102 s each on 16 vCPUs (AMD EPYC, Intel Xeon)."]}